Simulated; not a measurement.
{"formula": "Mo3CrGa2C2", "space_group": "P3m1", "property": "Bader charges", "method": {"name": "r²SCAN, with Bader's analysis of the density", "program": "our DFT code", "known_error": "In our tests on over 100 crystals, our DFT code's and VASP's mean charges of an element differed by 0.01 e in the median, and by about 0.3 e at most, in perchlorates, where our DFT code's match a calculation with all the electrons."}, "notes": ["Sites are numbered by element in the order of the structure's list, and are given only where an element's atoms differ by 0.05 e or more.", "A Bader charge is not an oxidation state: in a salt it's usually smaller, and in an alloy it also counts how the atoms share the space.", "Our own script averages the atoms' charges, and gives any maximum of the density on a bond between two like atoms of a non-metal or metalloid to those atoms.", "Electrons between the atoms, as in an electride, count as an atom's unless the density has a maximum there.", "The remaining notes are on the crystal's structure and ground state.", "r²SCAN puts the magnetic metals Cr, Fe and Co too low in energy beside many of their compounds, so one that has been made can seem unstable, most of all where that element is among its competing phases.", "r²SCAN can give a metal moments that are too large, or that the real one lacks, and can choose the wrong order."], "caution": "The crystal's structure or ground state is in some doubt; see the notes after the results.", "structure": {"cell": {"a": 3.029, "c": 13.014}, "sites": [["Mo", "1a", 0, 0, 0], ["Mo", "1a", 0, 0, 0.3229], ["Mo", "1b", "1/3", "2/3", 0.505], ["Cr", "1b", "1/3", "2/3", 0.83], ["Ga", "1a", 0, 0, 0.6688], ["Ga", "1b", "1/3", "2/3", 0.1615], ["C", "1c", "2/3", "1/3", 0.4145], ["C", "1c", "2/3", "1/3", 0.906]], "relaxed_in": "r²SCAN", "starting_structure": "a calculated one from the Open Quantum Materials Database"}, "values": {"mean_charges_e": {"Mo": 0.83, "Cr": 1.04, "Ga": -0.28, "C": -1.49}, "charges_of_unlike_sites_e": {"Mo1": 0.86, "Mo2": 0.83, "Mo3": 0.8, "Ga1": -0.31, "Ga2": -0.24, "C1": -1.45, "C2": -1.52}, "mean_basin_volumes_Å3": {"Mo": 13.8, "Cr": 9.9, "Ga": 16.6, "C": 9.4}}, "ground_state": {"method": "r²SCAN", "program": "our DFT code", "energy_above_hull_meV_per_atom": 23, "magnetic_order": "ferromagnetic", "kind_of_order_is_decided_in_this_method": false}, "notes_on_the_results": {"notes": ["The remaining notes are on the crystal's structure and ground state.", "The magnetic order is undecided, since the lowest states are too close to rank with confidence."]}, "run_times": {"this_property": ["Our DFT code, r²SCAN single point with Bader charges (8 atoms, 1,024 k-points, spin-polarised): 33 s on 16 vCPUs (AMD EPYC)."]}}